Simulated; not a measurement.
{"formula": "La2CrC2", "space_group": "P4_2/mnm", "property": "plasma frequency and Fermi velocity", "method": {"name": "r²SCAN", "program": "The DFT code and BoltzTraP2 26.3.1", "known_error": "In our tests on 28 metals, its plasma frequencies missed the measured ones by 13% in the median and were mostly too high, most of all in the magnets Fe and FeSn, at 1.7 and 2.6 times the measured."}, "notes": ["BoltzTraP2 interpolated the bands from 405 irreducible k-points. The sums over the Fermi surface are at 300 K, without spin–orbit coupling. The plasma frequency is Drude's, unscreened. All electrons are taken to have one mean free path λ, which isn't calculated. Correlations that make electrons heavier are left out.", "These are the figures of the magnetic order that is given, and can change much with that order.", "The remaining notes are on the crystal's structure and ground state.", "r²SCAN puts the magnetic metals Cr, Fe and Co too low in energy beside many of their compounds, so one that has been made can seem unstable, most of all where that element is among its competing phases.", "r²SCAN can give a metal moments that are too large, or that the real one lacks, and can choose the wrong order."], "structure": {"cell": {"a": 5.642, "c": 10.706}, "sites": [["La", "8j", 0.193, 0.193, 0.3445], ["Cr", "4f", 0.1726, 0.1726, 0], ["C", "4c", 0, 0.5, 0], ["C", "4e", 0, 0, 0.1311]], "relaxed_in": "r²SCAN", "starting_structure": "a guess, made by putting other elements into a known structure and scaling its cell"}, "values": {"plasma_frequency_eV": 1.54, "rms_fermi_velocity_1e5_m_per_s": 2.51, "resistivity_times_mean_free_path_1e-16_ohm_m2": 60.6, "lowest_plasma_frequency_eV": 0.85, "highest_plasma_frequency_eV": 1.79, "resistivity_times_mean_free_path_along_best_axis_1e-16_ohm_m2": 47.0, "resistivity_times_mean_free_path_along_worst_axis_1e-16_ohm_m2": 145, "spin_polarisation_of_current_percent": -47}, "ground_state": {"method": "r²SCAN", "program": "dft", "energy_above_hull_meV_per_atom": 137, "magnetic_order": "ferromagnetic"}, "notes_on_the_results": {"notes": ["The plasma frequency is 1.79 eV in the ab plane and 0.85 along c, with a root mean square of 1.54.", "The resistivity times λ is 47.0 × 10⁻¹⁶ Ω m² in the ab plane and 145 along c, with a harmonic mean of 60.6.", "The mean plasma frequency is 0.79 eV for the majority spin and 1.32 eV for the minority spin, which add in squares. In these sums the two spins have 0.13 and 0.12 states per eV and atom, with root-mean-square velocities of 1.78 and 3.12 × 10⁵ m/s. With one relaxation time, the current's spin polarisation is 47%, in favour of the minority spin."]}, "run_times": {"this_property": ["r²SCAN single point with band energies, 7 runs (20 atoms, 392 k-points, spin-polarised): from 30 s (bands at 30 k-points) to 89 s (bands at 320 k-points) on 16 vCPUs, summing to 7.3 min.", "BoltzTraP2, band interpolation and Boltzmann transport, 4 runs (20 atoms): from 3 s (19 bands, 72 irreducible k-points) to 5 s (19 bands, 405 irreducible k-points) on 4 vCPUs (AMD EPYC), summing to 16 s.", "Together these used 2.0 vCPU-hours."]}}